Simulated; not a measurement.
{"formula": "ScZrFeNi", "space_group": "P4mm", "property": "orbital make-up of the electronic states", "method": {"name": "r²SCAN, with Löwdin's projections of the states", "program": "our DFT code", "known_error": "In our tests on 61 crystals, our DFT code and VASP agreed within 0.05 eV on a centre and 1 point on a share nine times in ten, but another choice of orbitals often changes a share by 10 to 60% of itself, and typically moves a centre by 0.1 eV, or by 0.3 for an early metal's d and 0.7 for a metal's p."}, "notes": ["Our DFT code projects the states on free atoms' orbitals, made orthogonal by Löwdin's method, and our own script averages over energy, so counts and shares are approximate.", "A shell's centre is the mean energy of the middle 80% of its filled states, over all its element's atoms, and its marks are the means around their 10% and 90% points. Its count includes its share of the bonds, so a formally empty shell has one too.", "Energies are from the Fermi level, and states are counted down to −12 eV, or −17 for Sc 3d and Zr 4d. A shell may have gaps between its marks, so its centre is a mean and needn't be a level. Weight in a distant band can pull a mark far out, and the centre too.", "Densities of states are of both spins, and are converged to about 5%, except beside narrow peaks and in dips. Those at the Fermi level are averaged over about 0.1 eV, so beside a steep edge they take in its tail.", "The rest of the states lies in shells that aren't named, such as most elements' outer s, or in no orbital, as between the atoms. Most metals' empty p shells aren't projected on, so their neighbours' counts and shares take in part of that weight.", "The d shell of Sc is wide enough to take in part of the neighbours' states, so its weight in the filled states and at the Fermi level can be too high.", "The remaining notes are on the crystal's structure and ground state.", "r²SCAN puts the magnetic metals Cr, Fe and Co too low in energy beside many of their compounds, so one that has been made can seem unstable, most of all where that element is among its competing phases.", "r²SCAN can give a metal moments that are too large, or that the real one lacks, and can choose the wrong order."], "values": {"filled_shells": {"Sc 3d": {"electrons_per_atom": 1.9, "centre_eV": -1.86, "lower_mark_eV": -3.6, "upper_mark_eV": -0.4}, "Zr 4d": {"electrons_per_atom": 3.2, "centre_eV": -2.36, "lower_mark_eV": -3.9, "upper_mark_eV": -0.7}, "Fe 3d": {"electrons_per_atom": 6.9, "centre_eV": -1.51, "lower_mark_eV": -2.9, "upper_mark_eV": -0.4}, "Ni 3d": {"electrons_per_atom": 8.9, "centre_eV": -2.17, "lower_mark_eV": -3.0, "upper_mark_eV": -1.2}}, "states_at_the_fermi_level_per_eV_per_atom": 0.56, "mean_states_per_eV_per_atom_in_ranges_from_the_fermi_level": {"−1.5 to 0 eV": 1.24, "−0.3 to 0 eV": 0.75, "0 to 0.3 eV": 0.57, "0 to 1.5 eV": 0.8}, "shares_at_the_fermi_level_percent": {"Fe 3d": 28, "Zr 4d": 19, "Sc 3d": 17, "Ni 3d": 14, "the rest": 22}, "states_at_the_fermi_level_per_eV_per_atom_of_its_element": {"Sc 3d": 0.39, "Zr 4d": 0.43, "Fe 3d": 0.62, "Ni 3d": 0.31}}, "structure": {"cell": {"a": 3.186, "c": 6.314}, "sites": [["Sc", "1a", 0, 0, 0], ["Zr", "1a", 0, 0, 0.4904], ["Fe", "1b", 0.5, 0.5, 0.2576], ["Ni", "1b", 0.5, 0.5, 0.7421]], "relaxed_in": "r²SCAN", "starting_structure": "a calculated one from the Alexandria database"}, "ground_state": {"method": "r²SCAN", "program": "our DFT code", "energy_above_hull_meV_per_atom": 117, "magnetic_order": "ferromagnetic"}, "notes_on_the_results": {"notes": ["Within 1.5 eV of the Fermi level the density of states, per eV and atom and averaged over about 0.1 eV, is highest (2.11) at −1.35 eV. Within 1.5 eV of the Fermi level it is lowest (0.56) at the Fermi level."]}, "run_times": {"this_property": ["Our DFT code, r²SCAN single point with density of states (4 atoms, 726 k-points, 4,851-point k-mesh for the density of states, spin-polarised): 2.1 min on 4 vCPUs (Intel Xeon)."]}}